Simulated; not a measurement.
{"case": "As in place of Si at the interface of CoSi₂(111) on Si(111), type A", "method": "The results below are calculated by density functional theory, and not measured. Each follows the name of its functional. The learned potential PET-MAD relaxed 183 starting structures. From its lowest and displacements of the best, r²SCAN in our DFT code (PAW, 500 eV, Gaussian smearing of 0.1 eV) relaxed 17 to 0.02 eV/Å on a shifted 3×3 k-mesh, and gave the listed sites' values on 6×6. The slab has a dipole correction. Its two ends are held, at the distance that PET-MAD's relaxation or else the clean cell gave, unless r²SCAN's stress across it was over 0.3 GPa and so reset that. HSE06, also in our DFT code, ran on the whole cell at r²SCAN's structures. Its value is its difference from r²SCAN on 4×4, added to r²SCAN's. Taking that on 3×3 instead moves the energies and shifts that are given by up to 0.01 eV. For 4 of HSE06's sites our DFT code warned that a state with a gap or unpaired electrons might lie lower, which wasn't pursued. Band edges are the bulk crystal's in the same functional, placed in the cell by the potential at its atoms. For the lower density, only each region's lowest site, and any undistorted rival of a distorted one, were relaxed again by r²SCAN in a wider cell, with spin where they had it and values on 3×3. The meshes leave a change of under about 0.03 eV between the densities unresolved. A site has spin only where a moment is given. Nothing has spin–orbit coupling.", "check_against_measurements": "This method failed its check against measurements: r²SCAN missed 14 segregation and partition energies at silicides and germanides by 0.46 eV (root mean square), against 0.28 eV for guessing zero, though nearly all of those rest on one study each and about half weren't at equilibrium. Its shifts at the lowest site missed 22 measured changes in the effective barrier, mostly at unknown densities of dopant, by 0.26 eV, against 0.29 eV for guessing no change, and had the right sign for only 11 of the 15 that were 0.1 eV or more. No measurement tested the segregation energy from the semiconductor's interior, which site is lowest, the barriers themselves, or any value in HSE06 or at the lower density.", "numerical_checks": "In 24 cases at contacts, r²SCAN single points in VASP came within 0.08 eV of our DFT code's for one segregation energy each and any shift, and a finer k-mesh moved those by up to 0.04 eV. A longer search found no lower site for that energy but for a form of Se in Si that only a dense sheet can take. A slab thinner by a fifth moved four dopants' energies at one contact by up to 0.07 eV from the semiconductor's interior and 0.13 eV from the metal's.", "limits": "This is one ordered interface at 0 K, with one dopant atom in each cell. It has no steps, dislocations, vacancies, clusters or second phases, which can dominate a real sample, and nothing tests whether so much of the dopant would dissolve.", "interface": "Calculated figures here are r²SCAN's, unless another method is named. CoSi₂ (fluorite type, space group Fm-3m, with a = 5.32 Å before straining) is laid with its (111) face on Si(111), and its [1 0 −1] direction along the semiconductor's [1 0 −1]. The semiconductor has r²SCAN's own lattice, and the contact is strained to fit it, by +2.4% both along that direction and across it. That leaves it under a mean tension of 5.6 GPa, which a relaxed film lacks. That stress lowers a dopant's energy inside the contact by about 0.18 eV for each 5 Å³ that it adds, and does the opposite for one that shrinks the crystal. The Si ends in a plane of 4 Si. The next plane has 4 Si, and the one over it 4 Co. The bonds from the semiconductor to the contact, up to 1.2 times the sum of the covalent radii, are 4 Si–Si of 2.61 Å and 4 Si–Co of 2.33 Å. In type A the two crystals have the same orientation. Each Co atom at the interface has eight Si neighbours. The silicide has slid about 0.4 Å off the symmetric site, so the Si–Co bonds lean by 10°. The slab has 29 Å of the semiconductor under 16 Å of the contact. The contact's far face is held on the strained crystal's sites, and is bare. Hydrogen closes every bond of the semiconductor's far face. The learned potential PET-MAD searched over where each crystal ends and how the two lie, with single atoms of Co and Si added or removed, and r²SCAN relaxed 4 of its lowest structures. The lowest of those was taken. Short anneals with that potential then found no lower arrangement of the same atoms. The search may have missed a lower structure, and kept only abrupt ones, so any mixing or further reaction of the two crystals is left out. The structure wasn't compared with a measured one.", "definitions": "The segregation energy is that of the cell with As on the lowest site found at the interface, less that with it on the lowest found in one side's interior, both in place of Si. It is negative where the dopant prefers the interface, which reaches from about 4.5 Å under the boundary to 2.9 Å over it. The boundary is the height at which Si, below, meets CoSi₂. The energies in sites count from that lowest site at the interface. Every cell is neutral and has one dopant, so in an interior too the dopants form a sheet. Its carriers can pass to the other side, 1 to 2 nm away, so that reference isn't a bulk crystal's at a set Fermi level. The shift is the doped cell's barrier for electrons less the clean cell's, from the electrostatic potential at the deep atoms of each side, so that it includes any band bending in the first 1 to 2 nm. The barrier for holes changes by as much the other way. A barrier lies between the Fermi level and a band edge of bulk Si, and is negative where the Fermi level is in that band. As was also tried in place of Co or as an interstitial, with DFT only where the potential put that near the lowest. Sites that replace different atoms are compared at the chemical potentials that the crystals Si and CoSi₂ set.", "warnings": ["In r²SCAN the fit leaves CoSi₂ under a mean tension of 5.6 GPa, which can move a misfitting dopant's energy there by tenths of an eV from a relaxed film's.", "Some of these results are doubtful; see the notes after them."], "dopant_density_in_1e14_per_cm2": 1.95, "segregation_energy_eV": {"from the interior of Si": {"r2SCAN": -0.3, "HSE06": -0.36}, "from the interior of CoSi₂": {"r2SCAN": -0.51, "HSE06": -0.28}}, "electron_barrier_shift_eV": {"r2SCAN": -0.14, "HSE06": -0.14}, "lowest_site_at_the_interface": {"relaxed_in": "r2SCAN", "place": "the second atomic layer of Si", "sort": "in place of Si", "height_over_the_boundary_A": -2.0, "neighbours": "4 Si at 2.40 to 2.56 Å", "replaces_atom": 71}, "partition_energy_eV": {"inside CoSi₂ less inside Si": {"r2SCAN": 0.2, "HSE06": -0.08}}, "barriers_eV": {"r2SCAN": {"clean": {"for electrons": 0.26, "for holes": 0.51}, "doped": {"for electrons": 0.12, "for holes": 0.65}}, "HSE06": {"clean": {"for electrons": 0.3, "for holes": 0.86}, "doped": {"for electrons": 0.16, "for holes": 1.0}}}, "at_a_lower_density_in_r2SCAN": {"dopant_density_in_1e14_per_cm2": 0.65, "segregation_energy_eV": {"from the interior of Si": -0.33, "from the interior of CoSi₂": -0.55}, "electron_barrier_shift_eV": -0.08, "neighbours_at_the_interface": "4 Si at 2.40 to 2.54 Å"}, "sites": [{"relaxed_in": "r2SCAN", "place": "the interior of Si", "sort": "in place of Si", "height_over_the_boundary_A": -14.5, "neighbours": "4 Si at 2.42 to 2.44 Å", "replaces_atom": 36, "counts_as_the_interface": false, "energy_eV": {"r2SCAN": 0.3, "HSE06": 0.36}, "raises_the_upper_ends_levels_against_the_lowers_by_eV": {"r2SCAN": 0.34}}, {"relaxed_in": "r2SCAN", "place": "the sixth atomic layer of Si", "sort": "in place of Si", "height_over_the_boundary_A": -8.2, "neighbours": "4 Si at 2.42 to 2.44 Å", "replaces_atom": 40, "counts_as_the_interface": false, "energy_eV": {"r2SCAN": 0.23}, "raises_the_upper_ends_levels_against_the_lowers_by_eV": {"r2SCAN": 0.27}}, {"relaxed_in": "r2SCAN", "place": "the third atomic layer of Si", "sort": "in place of Si", "height_over_the_boundary_A": -4.3, "neighbours": "4 Si at 2.43 to 2.48 Å", "replaces_atom": 70, "counts_as_the_interface": true, "energy_eV": {"r2SCAN": 0.06, "HSE06": 0.11}, "electron_barrier_shift_eV": {"r2SCAN": -0.22, "HSE06": -0.24}}, {"relaxed_in": "r2SCAN", "place": "the second atomic layer of Si", "sort": "in place of Si", "height_over_the_boundary_A": -2.0, "neighbours": "4 Si at 2.40 to 2.56 Å", "replaces_atom": 71, "counts_as_the_interface": true, "energy_eV": {"r2SCAN": 0.0, "HSE06": 0.0}, "electron_barrier_shift_eV": {"r2SCAN": -0.14, "HSE06": -0.14}}, {"relaxed_in": "r2SCAN", "place": "the first atomic layer of Si", "sort": "in place of Si", "height_over_the_boundary_A": -1.2, "neighbours": "1 Co at 2.44 Å and 3 Si at 2.45 to 2.50 Å", "replaces_atom": 72, "counts_as_the_interface": true, "energy_eV": {"r2SCAN": 0.09}, "electron_barrier_shift_eV": {"r2SCAN": -0.1}}, {"relaxed_in": "r2SCAN", "place": "the first atomic layer of CoSi₂", "sort": "in place of Si", "height_over_the_boundary_A": 0.8, "neighbours": "3 Co at 2.30 to 2.32 Å", "replaces_atom": 73, "counts_as_the_interface": true, "energy_eV": {"r2SCAN": 0.67}, "electron_barrier_shift_eV": {"r2SCAN": 0.09}}, {"relaxed_in": "r2SCAN", "place": "the interior of CoSi₂", "sort": "in place of Si", "height_over_the_boundary_A": 9.7, "neighbours": "4 Co at 2.31 to 2.34 Å", "replaces_atom": 114, "counts_as_the_interface": false, "energy_eV": {"r2SCAN": 0.51, "HSE06": 0.28}}], "change_in_an_electrons_potential_energy": {"about": "In r²SCAN, with the dopant on that lowest site: the median over the other atoms in slices of 4 Å, against the deep atoms of Si.", "height_over_the_boundary_A": [-30, -27, -22, -17, -14, -10, -6, -1, 2, 6, 10, 14, 17], "eV": [0.0, 0.0, 0.0, 0.0, 0.0, -0.01, -0.04, -0.01, 0.09, 0.12, 0.14, 0.14, 0.14]}, "structures": {"about": "Cartesian positions in Å, both relaxed in r²SCAN. The doped one has the lowest site at the interface, and began from PET-MAD's relaxed structure. Atoms count from 1.", "cell": [[7.6993, 0.0, 0.0], [-3.8496, 6.6678, 0.0], [0.0, 0.0, 61.8573]], "boundary_z": 38.2, "held_atoms": [1, 2, 8, 9, 15, 16, 22, 23, 29, 30, 31, 32, 120, 122, 123, 131, 133, 134, 142, 144, 145, 153, 155, 156], "clean": ["Si -1.918 3.330 7.995", "Si 0.006 4.441 8.755", "Si 0.004 4.441 11.109", "Si 1.928 5.553 11.896", "Si 1.926 5.554 14.252", "Si -3.850 6.665 15.038", "Si -3.852 6.666 17.396", "Si -3.843 6.663 7.995", "Si 1.931 1.107 8.755", "Si 1.929 1.107 11.109", "Si 3.853 2.219 11.896", "Si 3.850 2.220 14.252", "Si -1.925 3.331 15.038", "Si -1.927 3.332 17.396", "Si 1.931 3.330 7.995", "Si 3.856 4.441 8.755", "Si 3.854 4.441 11.109", "Si -1.921 5.553 11.896", "Si -1.924 5.554 14.252", "Si 0.000 6.665 15.038", "Si -0.002 6.666 17.395", "Si 0.006 6.663 7.995", "Si 5.781 1.107 8.755", "Si 5.779 1.108 11.109", "Si 0.003 2.219 11.896", "Si 0.001 2.220 14.252", "Si 1.925 3.331 15.038", "Si 1.923 3.332 17.396", "H -1.919 3.330 6.500", "H -3.844 6.664 6.500", "H 1.931 3.329 6.500", "H 0.006 6.664 6.500", "Si 1.922 1.110 18.181", "Si 1.919 1.111 20.539", "Si 3.844 2.222 21.325", "Si 3.841 2.223 23.682", "Si -1.934 3.335 24.468", "Si -1.936 3.336 26.825", "Si -0.011 4.447 27.611", "Si -0.012 4.449 29.969", "Si 1.912 5.561 30.754", "Si -0.003 4.444 18.182", "Si -0.005 4.444 20.539", "Si 1.919 5.556 21.325", "Si 1.917 5.557 23.682", "Si -3.859 6.669 24.468", "Si -3.860 6.670 26.825", "Si 1.913 1.113 27.611", "Si 1.912 1.115 29.969", "Si 3.837 2.227 30.754", "Si 5.771 1.110 18.181", "Si 5.769 1.111 20.539", "Si -0.006 2.222 21.325", "Si -0.008 2.223 23.682", "Si 1.916 3.335 24.468", "Si 1.914 3.336 26.825", "Si 3.838 4.447 27.611", "Si 3.837 4.449 29.969", "Si -1.938 5.561 30.754", "Si 3.847 4.444 18.182", "Si 3.844 4.444 20.539", "Si -1.931 5.556 21.325", "Si -1.933 5.557 23.682", "Si -0.009 6.669 24.468", "Si -0.011 6.669 26.825", "Si 5.763 1.113 27.611", "Si 5.762 1.115 29.969", "Si -0.013 2.227 30.754", "Si 1.914 5.564 33.113", "Si -0.011 0.008 33.895", "Si 3.776 6.631 36.254", "Si 1.899 1.107 37.165", "Si 0.305 0.221 39.043", "Si 3.839 2.230 33.113", "Si -1.936 3.342 33.895", "Si 5.701 3.297 36.254", "Si -0.026 4.441 37.165", "Si -1.620 3.554 39.043", "Si -1.935 5.564 33.113", "Si 3.839 0.008 33.895", "Si -0.073 6.630 36.254", "Si 5.748 1.107 37.165", "Si 4.155 0.220 39.043", "Si -0.010 2.230 33.113", "Si 1.914 3.342 33.895", "Si 1.852 3.297 36.254", "Si 3.823 4.441 37.165", "Si 2.230 3.554 39.043", "Co 4.144 4.660 39.467", "Si 4.146 4.662 41.868", "Si 0.280 2.428 40.339", "Co 2.226 5.775 42.581", "Si 2.256 5.758 44.889", "Si -1.622 3.551 43.322", "Co 6.068 1.326 39.467", "Si 6.071 1.328 41.868", "Si -1.645 5.762 40.339", "Co 4.151 2.441 42.581", "Si 4.181 2.424 44.889", "Si 0.303 0.217 43.322", "Co 0.294 4.660 39.467", "Si 0.297 4.662 41.868", "Si 4.129 2.428 40.339", "Co -1.624 5.775 42.581", "Si -1.594 5.758 44.889", "Si 2.228 3.551 43.322", "Co 2.219 1.326 39.467", "Si 2.221 1.328 41.868", "Si 2.205 5.762 40.339", "Co 0.301 2.441 42.581", "Si 0.331 2.424 44.889", "Si 4.153 0.217 43.322", "Co 4.182 0.200 45.617", "Si 4.180 0.199 47.913", "Si 4.183 4.644 46.325", "Co 2.259 1.308 48.629", "Si 2.256 1.310 50.935", "Si 2.263 5.751 49.333", "Co 0.334 2.420 51.631", "Si 0.346 2.414 53.923", "Si 4.185 0.196 52.371", "Co -1.579 3.525 54.640", "Si 2.271 1.302 55.357", "Co 2.257 3.534 45.617", "Si 2.255 3.533 47.913", "Si 6.108 1.310 46.325", "Co 0.334 4.642 48.629", "Si 0.331 4.644 50.935", "Si 4.188 2.417 49.333", "Co -1.591 5.754 51.631", "Si -1.578 5.748 53.923", "Si 2.261 3.529 52.371", "Co 0.346 0.191 54.640", "Si 0.346 4.636 55.357", "Co 0.332 0.200 45.617", "Si 0.330 0.199 47.913", "Si 0.334 4.644 46.325", "Co 6.109 1.308 48.629", "Si 6.106 1.310 50.935", "Si -1.587 5.751 49.333", "Co 4.183 2.420 51.631", "Si 4.196 2.414 53.923", "Si 0.336 0.195 52.371", "Co 2.271 3.525 54.640", "Si 6.120 1.302 55.357", "Co -1.593 3.534 45.617", "Si -1.595 3.533 47.913", "Si 2.259 1.310 46.325", "Co 4.184 4.642 48.629", "Si 4.181 4.644 50.935", "Si 0.338 2.417 49.333", "Co 2.259 5.754 51.631", "Si 2.271 5.748 53.923", "Si -1.589 3.529 52.371", "Co 4.196 0.191 54.640", "Si 4.196 4.636 55.357"], "doped": ["Si -1.918 3.330 7.936", "Si 0.006 4.441 8.696", "Si -0.003 4.438 11.051", "Si 1.920 5.549 11.837", "Si 1.912 5.546 14.194", "Si -3.864 6.658 14.979", "Si -3.872 6.655 17.337", "Si -3.843 6.663 7.936", "Si 1.931 1.107 8.696", "Si 1.922 1.104 11.051", "Si 3.845 2.215 11.837", "Si 3.837 2.213 14.194", "Si -1.939 3.324 14.979", "Si -1.947 3.322 17.337", "Si 1.931 3.330 7.936", "Si 3.856 4.441 8.696", "Si 3.846 4.438 11.051", "Si -1.930 5.549 11.837", "Si -1.937 5.546 14.194", "Si -0.014 6.658 14.979", "Si -0.022 6.655 17.337", "Si 0.006 6.663 7.936", "Si 5.781 1.107 8.696", "Si 5.771 1.104 11.050", "Si -0.005 2.215 11.837", "Si -0.013 2.213 14.194", "Si 1.911 3.324 14.979", "Si 1.903 3.322 17.337", "H -1.919 3.330 6.441", "H -3.844 6.664 6.441", "H 1.931 3.329 6.441", "H 0.006 6.664 6.441", "Si 1.901 1.099 18.122", "Si 1.894 1.097 20.480", "Si 3.817 2.208 21.265", "Si 3.810 2.206 23.622", "Si -1.966 3.318 24.408", "Si -1.973 3.316 26.765", "Si -0.050 4.428 27.548", "Si -0.053 4.428 29.904", "Si 1.870 5.539 30.689", "Si -0.023 4.433 18.122", "Si -0.031 4.431 20.480", "Si 1.892 5.542 21.265", "Si 1.886 5.540 23.623", "Si -3.891 6.652 24.409", "Si -3.897 6.651 26.766", "Si 1.877 1.094 27.551", "Si 1.877 1.096 29.908", "Si 3.799 2.207 30.698", "Si 5.751 1.099 18.122", "Si 5.743 1.097 20.480", "Si -0.033 2.208 21.266", "Si -0.040 2.206 23.623", "Si 1.884 3.318 24.408", "Si 1.878 3.317 26.766", "Si 3.801 4.428 27.552", "Si 3.798 4.428 29.910", "Si -1.977 5.542 30.692", "Si 3.826 4.433 18.122", "Si 3.819 4.431 20.480", "Si -1.957 5.542 21.266", "Si -1.964 5.540 23.623", "Si -0.041 6.652 24.408", "Si -0.047 6.651 26.765", "Si 5.726 1.094 27.552", "Si 5.723 1.096 29.910", "Si -0.050 2.206 30.691", "Si 1.850 5.531 33.047", "Si -0.064 -0.020 33.759", "As 3.801 6.649 36.163", "Si 1.976 1.166 37.182", "Si 0.326 0.227 39.080", "Si 3.800 2.212 33.055", "Si -1.977 3.321 33.846", "Si 5.741 3.330 36.205", "Si -0.010 4.463 37.150", "Si -1.593 3.563 39.040", "Si -1.960 5.539 33.052", "Si 3.798 -0.003 33.855", "Si -0.050 6.643 36.218", "Si 5.735 1.151 37.166", "Si 4.172 0.219 39.062", "Si -0.048 2.224 33.050", "Si 1.879 3.318 33.855", "Si 1.862 3.335 36.217", "Si 3.847 4.421 37.164", "Si 2.243 3.554 39.054", "Co 4.164 4.667 39.437", "Si 4.163 4.668 41.872", "Si 0.297 2.440 40.342", "Co 2.242 5.781 42.573", "Si 2.261 5.766 44.886", "Si -1.606 3.555 43.331", "Co 6.091 1.331 39.440", "Si 6.088 1.334 41.873", "Si -1.622 5.760 40.341", "Co 4.167 2.447 42.576", "Si 4.186 2.432 44.888", "Si 0.319 0.222 43.329", "Co 0.317 4.665 39.459", "Si 0.313 4.667 41.874", "Si 4.155 2.438 40.338", "Co -1.609 5.778 42.579", "Si -1.589 5.765 44.889", "Si 2.244 3.557 43.327", "Co 2.239 1.328 39.463", "Si 2.238 1.334 41.879", "Si 2.224 5.765 40.335", "Co 0.315 2.446 42.580", "Si 0.335 2.431 44.890", "Si 4.169 0.222 43.327", "Co 4.186 0.209 45.618", "Si 4.184 0.203 47.914", "Si 4.187 4.652 46.325", "Co 2.263 1.313 48.630", "Si 2.258 1.312 50.935", "Si 2.266 5.755 49.334", "Co 0.334 2.421 51.631", "Si 0.346 2.414 53.923", "Si 4.185 0.197 52.372", "Co -1.579 3.525 54.640", "Si 2.271 1.302 55.357", "Co 2.261 3.542 45.618", "Si 2.259 3.537 47.914", "Si 6.111 1.318 46.325", "Co 0.338 4.646 48.630", "Si 0.333 4.646 50.935", "Si 4.191 2.422 49.334", "Co -1.591 5.755 51.631", "Si -1.578 5.748 53.923", "Si 2.261 3.531 52.372", "Co 0.346 0.191 54.640", "Si 0.346 4.636 55.357", "Co 0.336 0.208 45.620", "Si 0.334 0.203 47.915", "Si 0.338 4.653 46.325", "Co 6.113 1.312 48.631", "Si 6.107 1.312 50.935", "Si -1.583 5.756 49.334", "Co 4.184 2.421 51.631", "Si 4.196 2.414 53.923", "Si 0.336 0.197 52.372", "Co 2.271 3.525 54.640", "Si 6.121 1.302 55.357", "Co -1.588 3.542 45.621", "Si -1.591 3.537 47.916", "Si 2.262 1.318 46.324", "Co 4.188 4.646 48.631", "Si 4.182 4.646 50.935", "Si 0.342 2.422 49.334", "Co 2.259 5.756 51.631", "Si 2.271 5.748 53.923", "Si -1.589 3.531 52.372", "Co 4.196 0.191 54.640", "Si 4.196 4.636 55.357"]}, "notes_on_the_results": {"warnings": ["On some of the other sites r²SCAN's Fermi level reaches a band edge, which limits their shifts."]}, "run_times": ["r²SCAN relaxation in our DFT code, 18 runs (156 atoms): 186 to 587 s each on 16 vCPUs (AMD EPYC).", "search of the dopant's sites with the learned potential PET-MAD (156 atoms): 643 s on 16 vCPUs (AMD EPYC).", "r²SCAN single point in our DFT code, 23 runs (2 to 156 atoms): 3 to 603 s each on 16 vCPUs (AMD EPYC, Intel Xeon).", "HSE06 single point in our DFT code, 10 runs (156 atoms): 280 to 535 s each on 32 vCPUs (AMD EPYC).", "r²SCAN relaxation in our DFT code, 4 runs (468 atoms): 674 to 829 s each on 32 vCPUs (AMD EPYC).", "r²SCAN single point in our DFT code, 3 runs (468 atoms): 375 to 768 s each on 32 vCPUs (AMD EPYC).", "run in our DFT code that needed a larger machine (468 atoms): 958 s on 32 vCPUs (AMD EPYC).", "r²SCAN single point in our DFT code (468 atoms): 532 s on 60 vCPUs (Intel Xeon).", "r²SCAN band edges of a bulk crystal in our DFT code, 2 runs (2 atoms): 5 s each on 16 vCPUs (AMD EPYC).", "HSE06 band edges of a bulk crystal in our DFT code (2 atoms): 7 s on 16 vCPUs (AMD EPYC)."]}